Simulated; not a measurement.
{"formula": "La3CoIn3Si2", "space_group": "P-62m", "property": "magnetic ground state among collinear orders", "method": {"name": "r²SCAN", "program": "dft", "known_error": "On metals of V to Ni other than oxides and halides in our tests, it told rightly whether a magnet has a net moment or is an antiferromagnet in 82 of 96, made strong magnets' net moments 14% too large on average, and gave moments to 13 of 22 that have no magnetic order. Its competing phases and elements may have used any of our builds. Put on one zero, their energies agreed within 0.13 meV per atom in nine of ten, but about one magnetic run in fifty ended in another state."}, "notes": ["The moments are spins alone, and a site's is that within a sphere whose radius is about 0.4 of its atom's shortest bond.", "r²SCAN puts the magnetic metals Cr, Fe and Co too low in energy beside many of their compounds, so one that has been made can seem unstable, most of all where that element is among its competing phases.", "Plain r²SCAN's moments in the antiferromagnetic metals that we tested were about right where the measured ones are large, but 1 to 2 μB too high where those are about 2 μB or less. Plain r²SCAN also gives moments, small or large, to many metals that have no magnetic order."], "caution": "Some of these results are doubtful; see the notes after them.", "values": {"magnetic_order": "antiferromagnetic", "kind_of_order_is_decided_in_this_method": true, "net_moment_μB_per_formula_unit": 0.0, "site_moments_μB": {"La": [0.04, -0.04], "Co": [1.41, -1.41]}, "list_of_orders": [{"order": "the ground state's order (spins opposed in all of the Co–Co pairs at 4.47 Å and none at 7.46 Å)", "energy_meV_per_magnetic_atom": -92}, {"order": "spins opposed in all of the Co–Co pairs at 4.47 Å and 2/3 at 7.46 Å", "energy_meV_per_magnetic_atom": -69}, {"order": "parallel spins (1.0 μB on Co)", "energy_meV_per_magnetic_atom": 0}, {"order": "spins opposed in none of the Co–Co pairs at 4.47 Å and 2/3 at 7.46 Å (1.0 μB on Co)", "energy_meV_per_magnetic_atom": 14.2}]}, "structure": {"cell": {"a": 7.482, "c": 4.451}, "sites": [["La", "3f", 0.4011, 0, 0], ["Co", "1a", 0, 0, 0], ["In", "3g", 0.7618, 0, 0.5], ["Si", "2d", "1/3", "2/3", 0.5]], "relaxed_in": "r²SCAN", "starting_structure": "a guess, made by putting other elements into a known structure and scaling its cell"}, "ground_state": {"method": "r²SCAN", "program": "dft", "energy_above_hull_meV_per_atom": 106}, "notes_on_the_results": {"notes": ["By their coarse meshes of k-points, the list's energies can be several meV off.", "Spins are opposed in all of the Co–Co pairs at 4.45 Å. The spins form alternating (001) layers, 4.5 Å apart.", "This is the lowest state found from five collinear starts. The list's distances and energies, per Co, are from rougher runs with fewer k-points, on the structure relaxed from parallel spins. With the two compared states relaxed and with the full k-points, this state lies 100 meV per Co below parallel spins. The list leaves out the state without moments, which lies at +26."]}}